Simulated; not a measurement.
{"formula": "Mn2PtO6", "space_group": "P321", "property": "a calculation that gave no result", "of": {"calculation": "magnetocrystalline anisotropy", "settings": {"functional": "r2SCAN", "self-consistent": false}}, "method": {"name": "magnetocrystalline anisotropy, for the crystal as relaxed in r²SCAN+U (U = 1.7 eV on Mn)", "program": "dft"}, "notes": ["The remaining notes are on the crystal's structure and ground state.", "In our tests on oxides, the gap in r²SCAN with a U missed measured ones by 0.5 eV on average, and was about as often too wide as too narrow.", "r²SCAN+U can choose the wrong magnetic order, or give one to a crystal that really has none."], "structure": {"cell": {"a": 8.405, "c": 4.26}, "sites": [["Mn", "3e", 0.3487, 0, 0], ["Mn", "3f", 0.6822, 0, 0.5], ["Pt", "1a", 0, 0, 0], ["Pt", "2d", "1/3", "2/3", 0.492], ["O", "6g", 0.1064, 0.231, 0.2404], ["O", "6g", 0.1029, 0.5662, 0.2469], ["O", "6g", 0.2198, 0.7836, 0.738]], "relaxed_in": "r²SCAN+U (U = 1.7 eV on Mn)", "starting_structure": "a calculated one from the Alexandria database"}, "ground_state": {"method": "r²SCAN+U", "program": "dft", "energy_above_hull_meV_per_atom": 69, "magnetic_order": "ferrimagnetic"}, "notes_on_the_results": {"notes": ["The anisotropy is not settled, since the spins' response to spin–orbit coupling comes out unstable. An unstable response may be the method's fault, or the calculated collinear order may be no minimum.", "The remaining notes are on the crystal's structure and ground state.", "Its opposed Mn moments are equal, as in an antiferromagnet, and it counts as ferrimagnetic only because no symmetry relates their sites."]}, "run_times": {"this_calculation": ["r²SCAN single point with force-theorem magnetic anisotropy, stopped by an error, 3 runs (27 atoms, 84 k-points, spin-polarised): 68 s to 2.2 min each on 16 vCPUs (AMD EPYC), summing to 4.8 min."]}}